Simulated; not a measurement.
{"case": "Be in place of Ge or Si at the interface of Si on Si₀.₇₅Ge₀.₂₅(001)", "method": "The results below are calculated by density functional theory, and not measured. Each follows the name of its functional. The learned potential PET-MAD relaxed 249 starting structures. From its lowest and displacements of the best, r²SCAN in our DFT code (PAW, 500 eV, Gaussian smearing of 0.1 eV) relaxed 32 to 0.02 eV/Å on a shifted 3×3 k-mesh, and gave the listed sites' values on 7×7. The cell keeps the clean superlattice's size. HSE06, also in our DFT code, ran on the whole cell at r²SCAN's structures. Its value is its difference from r²SCAN on 3×3, added to r²SCAN's. Taking that on 2×2 instead moves the energies and shifts that are given by up to 0.06 eV. For 4 of HSE06's sites our DFT code warned that a state with a gap or unpaired electrons might lie lower, which wasn't pursued. Band edges are the bulk crystal's in the same functional, placed in the cell by the potential at its atoms. For the lower density, only each region's lowest site, and any undistorted rival of a distorted one, were relaxed again by r²SCAN in a wider cell, with spin where they had it and values on 4×4. The meshes leave a change of under about 0.03 eV between the densities unresolved. A site has spin only where a moment is given. Nothing has spin–orbit coupling.", "check_against_measurements": "Eight partition energies, of B, P and As between Si or Ge and SiGe and of Be and Zn at junctions on GaAs and InP, were compared with values worked out from measured concentrations, after scaling to the measured alloy where that differed. r²SCAN had the preferred side right in all eight and missed them by 0.05 eV (root mean square), and HSE06 by 0.07 eV, against 0.12 eV for guessing no preference. Arsenic was tested only against Ge, and the values on Si are means over two ordered alloys, of which that with 25% Ge gave P no preference. No measurement tested the segregation energies to the interface itself, the shifts, the offsets, any interstitial, any other dopant or host, or any other sort of junction.", "numerical_checks": "In 13 cases at such junctions, r²SCAN single points in VASP came within 0.02 eV of our DFT code's for one segregation energy each and any shift, and a finer k-mesh moved those by up to 0.02 eV. A longer search found no lower site for that energy. In eight more, with Li, Na, Cu, Br, Tl, Pb, Sc and Cd, r²SCAN in VASP came within 0.03 eV.", "limits": "This is one ordered interface at 0 K, with one dopant atom in each cell. It has no steps, dislocations, vacancies, clusters or second phases, which can dominate a real sample, and nothing tests whether so much of the dopant would dissolve.", "interface": "Calculated figures here are r²SCAN's, unless another method is named. The cell is a coherent (001) superlattice of 27 Å of Si₀.₇₅Ge₀.₂₅ and 27 Å of Si, in the diamond structure, at r²SCAN's lattice constant of Si₀.₇₅Ge₀.₂₅ (a = 5.495 Å). The Si is stretched by 0.9% in the plane. The Si₀.₇₅Ge₀.₂₅ is an ordered stand-in for the random alloy, in which every atom has one Ge and three Si neighbours. Its planes come in pairs, alternately of pure Si and half Ge, and it ends at both faces in one plane of pure Si. The atoms and the period were relaxed in r²SCAN from the ideal lattice's sites. No intermixed or stepped interface was tried, and there are no dislocations.", "definitions": "The segregation energy is that of the cell with Be on the lowest site found at the interface, less that with it on the lowest found in one side's interior, both in place of Ge or Si. It is negative where the dopant prefers the interface, which reaches from about 3.7 Å under the boundary to 2.7 Å over it. The boundary is the height at which Si₀.₇₅Ge₀.₂₅, below, meets Si. The energies in sites count from that lowest site at the interface. Every cell is neutral and has one dopant, so in an interior too the dopants form a sheet. Its carriers can pass to the other side, 1 to 2 nm away, so that reference isn't a bulk crystal's at a set Fermi level. The shift is the rise that the dopant gives to the bands of Si against those of Si₀.₇₅Ge₀.₂₅, from the electrostatic potential at each side's deep atoms, followed along its slope to the boundary. Only one of the cell's two interfaces is doped. An offset is the edge of Si less that of Si₀.₇₅Ge₀.₂₅. Be was also tried as an interstitial, with DFT only where the potential put that near the lowest. Sites that replace different atoms are compared at the chemical potentials that the crystals Si₃Ge and Si set.", "warnings": ["The alloy is one ordered arrangement. In r²SCAN two such alloys on Si departed from a steady trend with Ge by about 0.1 eV in the conduction offset and 0.06 eV in donors' energies, so smaller values needn't have a random alloy's sign."], "dopant_density_in_1e14_per_cm2": 1.66, "segregation_energy_eV": {"from the interior of Si₀.₇₅Ge₀.₂₅": {"r2SCAN": 0.0, "HSE06": 0.0}, "from the interior of Si": {"r2SCAN": -0.29, "HSE06": -0.31}}, "band_offset_shift_eV": {"r2SCAN": null, "HSE06": null}, "lowest_site_at_the_interface": {"relaxed_in": "r2SCAN", "place": "the third atomic layer of Si₀.₇₅Ge₀.₂₅", "sort": "in place of Si", "height_over_the_boundary_A": -3.5, "neighbours": "3 Si at 2.23 to 2.25 Å and 1 Ge at 2.26 Å", "replaces_atom": 71}, "partition_energy_eV": {"inside Si less inside Si₀.₇₅Ge₀.₂₅": {"r2SCAN": 0.29, "HSE06": 0.32}}, "band_offsets_eV": {"r2SCAN": {"clean": {"valence": -0.06, "conduction": -0.06}}, "HSE06": {"clean": {"valence": -0.09, "conduction": -0.06}}}, "at_a_lower_density_in_r2SCAN": {"dopant_density_in_1e14_per_cm2": 0.83, "segregation_energy_eV": {"from the interior of Si₀.₇₅Ge₀.₂₅": 0.03, "from the interior of Si": -0.26}, "band_offset_shift_eV": null, "neighbours_at_the_interface": "3 Si at 2.24 to 2.25 Å and 1 Ge at 2.26 Å"}, "sites": [{"relaxed_in": "r2SCAN", "place": "the interior of Si₀.₇₅Ge₀.₂₅", "sort": "in place of Si", "height_over_the_boundary_A": -15.8, "neighbours": "3 Si at 2.23 to 2.24 Å and 1 Ge at 2.25 Å", "replaces_atom": 33, "counts_as_the_interface": false, "energy_eV": {"r2SCAN": 0.0, "HSE06": 0.0}}, {"relaxed_in": "r2SCAN", "place": "the interior of Si₀.₇₅Ge₀.₂₅", "sort": "in place of Ge", "height_over_the_boundary_A": -14.5, "neighbours": "3 Si at 2.23 to 2.24 Å and 1 Ge at 2.26 Å", "replaces_atom": 37, "counts_as_the_interface": false, "energy_eV": {"r2SCAN": 0.04}}, {"relaxed_in": "r2SCAN", "place": "the sixth atomic layer of Si₀.₇₅Ge₀.₂₅", "sort": "in place of Si", "height_over_the_boundary_A": -7.5, "neighbours": "3 Si at 2.23 to 2.24 Å and 1 Ge at 2.26 Å", "replaces_atom": 59, "counts_as_the_interface": false, "energy_eV": {"r2SCAN": -0.02}}, {"relaxed_in": "r2SCAN", "place": "the third atomic layer of Si₀.₇₅Ge₀.₂₅", "sort": "in place of Si", "height_over_the_boundary_A": -3.5, "neighbours": "3 Si at 2.23 to 2.25 Å and 1 Ge at 2.26 Å", "replaces_atom": 71, "counts_as_the_interface": true, "energy_eV": {"r2SCAN": 0.0, "HSE06": 0.0}, "band_offset_shift_eV": {"r2SCAN": null, "HSE06": null}}, {"relaxed_in": "r2SCAN", "place": "the third atomic layer of Si₀.₇₅Ge₀.₂₅", "sort": "in place of Ge", "height_over_the_boundary_A": -3.5, "neighbours": "3 Si at 2.24 Å and 1 Ge at 2.26 Å", "replaces_atom": 69, "counts_as_the_interface": true, "energy_eV": {"r2SCAN": 0.08}, "band_offset_shift_eV": {"r2SCAN": null}}, {"relaxed_in": "r2SCAN", "place": "the second atomic layer of Si₀.₇₅Ge₀.₂₅", "sort": "in place of Si", "height_over_the_boundary_A": -2.0, "neighbours": "3 Si at 2.23 to 2.24 Å and 1 Ge at 2.25 Å", "replaces_atom": 75, "counts_as_the_interface": true, "energy_eV": {"r2SCAN": 0.02, "HSE06": 0.02}, "band_offset_shift_eV": {"r2SCAN": null, "HSE06": null}}, {"relaxed_in": "r2SCAN", "place": "the first atomic layer of Si₀.₇₅Ge₀.₂₅", "sort": "in place of Si", "height_over_the_boundary_A": -0.7, "neighbours": "3 Si at 2.24 Å and 1 Ge at 2.25 Å", "replaces_atom": 77, "counts_as_the_interface": true, "energy_eV": {"r2SCAN": 0.07}, "band_offset_shift_eV": {"r2SCAN": null}}, {"relaxed_in": "r2SCAN", "place": "the interior of Si", "sort": "in place of Si", "height_over_the_boundary_A": 12.8, "neighbours": "4 Si at 2.24 Å", "replaces_atom": 117, "counts_as_the_interface": false, "energy_eV": {"r2SCAN": 0.29, "HSE06": 0.31}}], "change_in_an_electrons_potential_energy": {"about": "In r²SCAN, with the dopant on that lowest site: the median over the other atoms in slices of 4 Å, against the deep atoms of Si₀.₇₅Ge₀.₂₅.", "height_over_the_boundary_A": [-25, -22, -19, -14, -10, -6, -2, 2, 6, 10, 14, 18, 22, 26], "eV": [-0.04, -0.05, -0.04, -0.02, 0.04, 0.24, 0.28, 0.13, 0.05, 0.01, -0.01, -0.02, -0.03, -0.04]}, "why_null": ["For r²SCAN's shift, HSE06's shift, the lower density's shift and a shift in sites: the doped cell has a partly filled band or bent bands, so that the shift depends on where it's read."], "structures": {"about": "Cartesian positions in Å, both relaxed in r²SCAN. The doped one has the lowest site at the interface, and began from PET-MAD's relaxed structure. Atoms count from 1.", "cell": [[7.7711, 0.0, 0.0], [0.0, 7.7711, 0.0], [0.0, 0.0, 54.504]], "boundary_z": 27.49, "clean": ["Si 3.889 1.916 0.688", "Si 0.004 5.802 0.689", "Si 3.889 5.855 0.688", "Si 0.003 1.969 0.688", "Ge -0.028 0.000 2.053", "Ge 3.858 3.886 2.053", "Si 3.914 0.000 2.068", "Si 0.029 3.886 2.067", "Ge 1.962 0.000 3.456", "Ge 5.848 3.885 3.457", "Si 5.813 0.000 3.469", "Si 1.928 3.885 3.469", "Si 1.944 1.959 4.836", "Si 5.830 5.844 4.836", "Si 1.944 5.811 4.836", "Si 5.830 1.926 4.836", "Si 3.887 1.922 6.182", "Si 0.001 5.807 6.182", "Si 3.887 5.848 6.182", "Si 0.001 1.963 6.182", "Ge -0.022 -0.001 7.554", "Ge 3.863 3.885 7.553", "Si 3.906 0.000 7.556", "Si 0.021 3.885 7.557", "Ge 1.964 0.000 8.957", "Ge 5.849 3.885 8.956", "Si 5.809 -0.001 8.958", "Si 1.924 3.885 8.958", "Si 1.942 1.961 10.330", "Si 5.828 5.847 10.330", "Si 1.942 5.809 10.330", "Si 5.828 1.923 10.330", "Si 3.885 1.923 11.676", "Si -0.001 5.808 11.676", "Si 3.885 5.848 11.676", "Si -0.001 1.962 11.676", "Ge -0.023 -0.001 13.049", "Ge 3.862 3.885 13.049", "Si 3.903 0.000 13.050", "Si 0.018 3.885 13.050", "Ge 1.962 0.001 14.452", "Ge 5.848 3.886 14.452", "Si 5.807 0.000 14.451", "Si 1.921 3.886 14.451", "Si 1.941 1.963 15.825", "Si 5.825 5.848 15.825", "Si 1.940 5.809 15.825", "Si 5.826 1.924 15.824", "Si 3.883 1.924 17.171", "Si -0.003 5.810 17.170", "Si 3.883 5.848 17.171", "Si -0.003 1.963 17.170", "Ge -0.023 0.000 18.544", "Ge 3.862 3.886 18.544", "Si 3.902 0.001 18.543", "Si 0.016 3.886 18.543", "Ge 1.963 0.001 19.948", "Ge 5.847 3.886 19.947", "Si 5.805 0.001 19.944", "Si 1.919 3.886 19.944", "Si 1.940 1.965 21.319", "Si 5.826 5.849 21.319", "Si 1.940 5.808 21.319", "Si 5.825 1.923 21.319", "Si 3.882 1.927 22.665", "Si -0.003 5.813 22.665", "Si 3.882 5.846 22.665", "Si -0.003 1.960 22.665", "Ge -0.020 0.001 24.044", "Ge 3.865 3.887 24.044", "Si 3.900 0.001 24.032", "Si 0.014 3.886 24.032", "Ge 1.969 0.000 25.447", "Ge 5.855 3.885 25.448", "Si 5.799 0.000 25.433", "Si 1.913 3.886 25.433", "Si 1.939 1.969 26.813", "Si 5.825 5.856 26.812", "Si 1.939 5.802 26.813", "Si 5.825 1.916 26.813", "Si 3.882 1.950 28.161", "Si -0.003 5.835 28.162", "Si 3.882 5.821 28.161", "Si -0.003 1.936 28.161", "Si 0.005 0.000 29.520", "Si 3.891 3.885 29.520", "Si 3.876 0.000 29.507", "Si -0.009 3.886 29.508", "Si 1.943 0.000 30.871", "Si 5.829 3.885 30.871", "Si 5.824 0.000 30.859", "Si 1.938 3.885 30.859", "Si 1.941 1.946 32.217", "Si 5.827 5.831 32.217", "Si 1.941 5.825 32.217", "Si 5.827 1.940 32.217", "Si 3.884 1.944 33.569", "Si -0.001 5.829 33.568", "Si 3.884 5.827 33.568", "Si -0.002 1.942 33.569", "Si 0.000 0.000 34.921", "Si 3.885 3.886 34.921", "Si 3.883 0.000 34.919", "Si -0.002 3.886 34.919", "Si 1.942 0.000 36.273", "Si 5.828 3.885 36.273", "Si 5.827 0.000 36.271", "Si 1.941 3.885 36.271", "Si 1.942 1.943 37.624", "Si 5.827 5.829 37.623", "Si 1.942 5.828 37.623", "Si 5.827 1.942 37.623", "Si 3.885 1.943 38.975", "Si -0.001 5.828 38.975", "Si 3.885 5.828 38.975", "Si -0.001 1.943 38.975", "Si 0.000 0.000 40.326", "Si 3.885 3.885 40.327", "Si 3.885 0.000 40.327", "Si -0.001 3.886 40.327", "Si 1.942 0.000 41.678", "Si 5.828 3.886 41.678", "Si 5.828 0.000 41.678", "Si 1.943 3.886 41.678", "Si 1.943 1.943 43.030", "Si 5.828 5.828 43.030", "Si 1.943 5.829 43.030", "Si 5.828 1.943 43.030", "Si 3.886 1.943 44.381", "Si 0.000 5.828 44.381", "Si 3.886 5.829 44.381", "Si 0.000 1.943 44.382", "Si 0.000 0.000 45.732", "Si 3.886 3.886 45.732", "Si 3.886 0.000 45.734", "Si 0.001 3.886 45.734", "Si 1.942 0.001 47.084", "Si 5.828 3.886 47.084", "Si 5.830 0.001 47.085", "Si 1.945 3.886 47.086", "Si 1.944 1.942 48.437", "Si 5.829 5.828 48.436", "Si 1.944 5.830 48.436", "Si 5.829 1.944 48.436", "Si 3.887 1.941 49.788", "Si 0.001 5.826 49.788", "Si 3.887 5.831 49.788", "Si 0.001 1.946 49.788", "Si -0.001 0.001 51.133", "Si 3.885 3.886 51.133", "Si 3.890 0.000 51.146", "Si 0.004 3.886 51.146", "Si 1.938 0.000 52.485", "Si 5.823 3.886 52.485", "Si 5.837 0.000 52.498", "Si 1.952 3.886 52.497", "Si 1.946 1.936 53.843", "Si 5.832 5.821 53.844", "Si 1.946 5.836 53.843", "Si 5.831 1.950 53.844"], "doped": ["Si 3.879 1.924 0.712", "Si -0.007 5.809 0.712", "Si 3.879 5.863 0.712", "Si -0.007 1.977 0.712", "Ge -0.037 0.008 2.079", "Ge 3.848 3.893 2.079", "Si 3.904 0.008 2.094", "Si 0.019 3.893 2.093", "Ge 1.952 0.007 3.485", "Ge 5.838 3.893 3.485", "Si 5.803 0.007 3.497", "Si 1.918 3.893 3.497", "Si 1.934 1.967 4.867", "Si 5.820 5.852 4.867", "Si 1.934 5.819 4.867", "Si 5.820 1.934 4.867", "Si 3.877 1.929 6.216", "Si -0.009 5.815 6.216", "Si 3.877 5.856 6.216", "Si -0.009 1.971 6.216", "Ge -0.032 0.007 7.589", "Ge 3.854 3.893 7.590", "Si 3.897 0.007 7.592", "Si 0.011 3.893 7.592", "Ge 1.954 0.007 8.995", "Ge 5.840 3.893 8.996", "Si 5.800 0.007 8.996", "Si 1.914 3.893 8.996", "Si 1.933 1.969 10.371", "Si 5.819 5.855 10.372", "Si 1.933 5.816 10.372", "Si 5.819 1.931 10.372", "Si 3.876 1.930 11.720", "Si -0.010 5.816 11.720", "Si 3.876 5.855 11.721", "Si -0.010 1.969 11.720", "Ge -0.031 0.007 13.096", "Ge 3.854 3.893 13.096", "Si 3.895 0.007 13.097", "Si 0.009 3.893 13.096", "Ge 1.954 0.007 14.502", "Ge 5.840 3.893 14.501", "Si 5.799 0.007 14.500", "Si 1.913 3.892 14.500", "Si 1.932 1.970 15.877", "Si 5.818 5.855 15.876", "Si 1.932 5.815 15.877", "Si 5.818 1.930 15.876", "Si 3.875 1.930 17.224", "Si -0.011 5.817 17.225", "Si 3.875 5.854 17.224", "Si -0.011 1.968 17.225", "Ge -0.032 0.007 18.601", "Ge 3.854 3.892 18.602", "Si 3.892 0.007 18.599", "Si 0.009 3.893 18.599", "Ge 1.954 0.007 20.007", "Ge 5.841 3.893 20.005", "Si 5.795 0.007 20.002", "Si 1.910 3.893 20.000", "Si 1.955 1.973 21.381", "Si 5.788 5.856 21.381", "Si 1.956 5.813 21.381", "Si 5.788 1.930 21.380", "Si 3.871 1.838 22.761", "Si -0.013 5.831 22.698", "Si 3.871 5.947 22.762", "Si -0.013 1.953 22.698", "Ge -0.029 0.006 24.106", "Ge 3.850 3.892 24.011", "Be 3.900 0.007 24.026", "Si 0.002 3.892 24.052", "Ge 2.085 0.005 25.373", "Ge 5.823 3.892 25.448", "Si 5.692 0.005 25.382", "Si 1.916 3.892 25.436", "Si 1.928 1.946 26.781", "Si 5.812 5.885 26.787", "Si 1.928 5.837 26.782", "Si 5.812 1.898 26.786", "Si 3.869 1.955 28.139", "Si -0.014 5.842 28.137", "Si 3.869 5.829 28.139", "Si -0.014 1.942 28.136", "Si -0.009 0.007 29.495", "Si 3.877 3.892 29.497", "Si 3.864 0.007 29.487", "Si -0.018 3.892 29.483", "Si 1.931 0.007 30.850", "Si 5.818 3.893 30.848", "Si 5.811 0.007 30.840", "Si 1.927 3.892 30.840", "Si 1.929 1.952 32.198", "Si 5.816 5.837 32.197", "Si 1.929 5.833 32.198", "Si 5.816 1.948 32.197", "Si 3.873 1.951 33.551", "Si -0.013 5.836 33.552", "Si 3.873 5.834 33.551", "Si -0.013 1.950 33.552", "Si -0.012 0.007 34.906", "Si 3.874 3.893 34.906", "Si 3.873 0.007 34.904", "Si -0.013 3.893 34.906", "Si 1.931 0.007 36.260", "Si 5.816 3.893 36.261", "Si 5.816 0.008 36.259", "Si 1.930 3.893 36.259", "Si 1.931 1.950 37.614", "Si 5.816 5.836 37.614", "Si 1.931 5.836 37.614", "Si 5.816 1.950 37.614", "Si 3.874 1.950 38.968", "Si -0.011 5.836 38.968", "Si 3.874 5.836 38.968", "Si -0.011 1.950 38.968", "Si -0.011 0.008 40.322", "Si 3.875 3.893 40.322", "Si 3.875 0.008 40.323", "Si -0.011 3.893 40.322", "Si 1.932 0.008 41.676", "Si 5.818 3.893 41.676", "Si 5.818 0.008 41.676", "Si 1.932 3.893 41.676", "Si 1.933 1.951 43.031", "Si 5.818 5.836 43.031", "Si 1.933 5.836 43.031", "Si 5.818 1.951 43.031", "Si 3.876 1.950 44.385", "Si -0.010 5.836 44.385", "Si 3.876 5.836 44.385", "Si -0.010 1.951 44.385", "Si -0.010 0.008 45.738", "Si 3.876 3.893 45.738", "Si 3.876 0.008 45.740", "Si -0.009 3.893 45.740", "Si 1.932 0.008 47.092", "Si 5.818 3.893 47.092", "Si 5.820 0.008 47.094", "Si 1.935 3.893 47.094", "Si 1.934 1.950 48.447", "Si 5.820 5.835 48.447", "Si 1.934 5.837 48.447", "Si 5.820 1.952 48.447", "Si 3.877 1.948 49.801", "Si -0.009 5.833 49.801", "Si 3.877 5.839 49.801", "Si -0.009 1.953 49.801", "Si -0.011 0.008 51.149", "Si 3.875 3.893 51.149", "Si 3.880 0.008 51.161", "Si -0.005 3.893 51.161", "Si 1.928 0.008 52.503", "Si 5.813 3.893 52.503", "Si 5.827 0.008 52.516", "Si 1.942 3.893 52.516", "Si 1.936 1.943 53.864", "Si 5.821 5.829 53.864", "Si 1.936 5.843 53.864", "Si 5.821 1.958 53.864"]}, "run_times": ["r²SCAN relaxation in our DFT code, 37 runs (160 to 320 atoms): 93 to 640 s each on 16 vCPUs (AMD EPYC, Intel Xeon).", "search of the dopant's sites with the learned potential PET-MAD (160 atoms): 493 s on 16 vCPUs (AMD EPYC).", "r²SCAN single point in our DFT code, 29 runs (2 to 160 atoms): 8 to 417 s each on 16 vCPUs (AMD EPYC, Intel Xeon).", "HSE06 single point in our DFT code, 5 runs (160 atoms): 105 to 161 s each on 32 vCPUs (AMD EPYC).", "HSE06 single point in our DFT code, 5 runs (160 atoms): 113 to 142 s each on 16 vCPUs (AMD EPYC).", "r²SCAN single point in our DFT code, 4 runs (320 atoms): 146 to 375 s each on 32 vCPUs (AMD EPYC).", "r²SCAN band edges of a bulk crystal in our DFT code, 4 runs (2 to 8 atoms): 5 to 10 s each on 16 vCPUs (AMD EPYC).", "HSE06 band edges of a bulk crystal in our DFT code, 2 runs (2 to 8 atoms): 11 to 12 s each on 16 vCPUs (AMD EPYC)."]}